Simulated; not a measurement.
{"formula": "LaNpO2Te", "space_group": "Cmcm", "property": "magnetic ground state among collinear orders", "method": {"name": "r²SCAN", "program": "dft", "known_error": "On compounds of Ce, Yb and the actinides in our tests, it told rightly whether a magnet has a net moment or is an antiferromagnet in 29 of 41, and gave moments to 30 of 43 that have no magnetic order."}, "notes": ["The moments are spins alone, and a site's is that within a sphere whose radius is about 0.4 of its atom's shortest bond.", "The values with spin–orbit coupling rest on a further run, with no atom moved and the spins started along c. All the others leave it out. A small change in an actinide's spin doesn't show that the coupling matters little.", "A partly filled 5f shell has several states in r²SCAN, and a calculation can end in one that is up to 0.1 eV per atom above the lowest, with another gap and another ranking of the magnetic orders.", "The moments on neptunium are the spins alone, without the orbital moment, which opposes the spin and is usually as large or larger. The real moments on neptunium, and their order, may be quite different, or they may vanish.", "r²SCAN puts the filled 5f levels of neptunium too high and the empty ones too low, so the real gap may be much wider than r²SCAN's, as it was by 1.5 to 2 eV in our tests of three dioxides.", "With spin–orbit coupling a gap in r²SCAN is usually too narrow, so it needn't be nearer the real one than the gap without."], "caution": "Some of these results are doubtful; see the notes after them.", "values": {"magnetic_order": "ferromagnetic", "kind_of_order_is_decided_in_this_method": true, "net_moment_μB_per_formula_unit": 4.0, "magnetisation_T": 0.43, "site_moments_μB": {"Np": 3.31}, "with_spin_orbit": {"sizes_of_spin_moments_μB": {"Np": 3.17}, "net_spin_moment_μB_per_formula_unit": 3.88}, "without_it_on_the_same_k_points": {"sizes_of_spin_moments_μB": {"Np": 3.31}, "net_spin_moment_μB_per_formula_unit": 4.0}, "list_of_orders": [{"order": "parallel spins", "energy_meV_per_magnetic_atom": 0}, {"order": "spins opposed in 1/4 of the Np–Np pairs at 3.71 Å, 1/4 at 5.75 Å, 1/4 at 5.83 Å and half at 7.12 Å", "energy_meV_per_magnetic_atom": 2.8}, {"order": "spins opposed in none of the Np–Np pairs at 3.71 Å, half at 5.75 Å, half at 5.83 Å and half at 7.12 Å", "energy_meV_per_magnetic_atom": 3.6}, {"order": "spins opposed in half of the Np–Np pairs at 3.71 Å, half at 5.75 Å, half at 5.83 Å and all at 7.12 Å", "energy_meV_per_magnetic_atom": 5.1}, {"order": "spins opposed in all of the Np–Np pairs at 3.71 Å, none at 5.75 Å, none at 5.83 Å and all at 7.12 Å", "energy_meV_per_magnetic_atom": 6.0}]}, "structure": {"cell": {"a": 5.755, "b": 13.033, "c": 5.755}, "sites": [["La", "4c", 0, 0.0957, 0.25], ["Np", "4c", 0, 0.41, 0.25], ["O", "8e", 0.2556, 0, 0], ["Te", "4c", 0, 0.753, 0.25]], "relaxed_in": "r²SCAN", "starting_structure": "a calculated one from the Alexandria database"}, "ground_state": {"method": "r²SCAN", "program": "dft", "energy_above_hull_meV_per_atom": 0}, "notes_on_the_results": {"notes": ["By their coarse meshes of k-points, the list's energies can be several meV off.", "This is the lowest state found from ten collinear starts. The list's distances and energies, per Np, are from rougher runs with fewer k-points, on the structure relaxed from parallel spins. With the full k-points, and relaxed only where that promised a gain, the best other state of short period (spins opposed in none of the pairs at 3.71 Å, half at 5.75 Å, half at 5.83 Å and half at 7.12 Å) lies 3.6 meV per Np higher. An order that turns over less often, as with two layers up and two down, or unevenly, as with one spin in four, lies closer to parallel spins, at +2.8 meV per Np with the full k-points, but isn't counted as the best other state. The list leaves out further states, from +5.2 up."]}}